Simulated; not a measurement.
{"formula": "Ba7EuIr2O12", "space_group": "R32", "property": "band gap", "method": {"name": "HSE06, without phonons or spin–orbit coupling", "program": "dft", "known_error": "In our one test on a magnet of a 4d or 5d metal HSE06's gap was about 2 eV wider than the measured one, and in 44 magnetic insulators of 3d metals it missed by 0.7 eV on average."}, "notes": ["Whether the gap is direct is judged in the zone of the magnetic cell, which is 4 times as large as the crystal's primitive cell and folds its bands.", "HSE06 with spin–orbit coupling isn't set up here for magnets.", "Spin–orbit coupling, which is left out, splits a partly filled f shell, and may change this gap markedly.", "The remaining notes are on the crystal's structure and ground state.", "r²SCAN puts Eu's filled 4f levels too high, which narrows the gap of a compound of divalent Eu or closes it, and its volume can be 5% too small. It also binds trivalent Eu too weakly, by about 0.6 eV for each Eu atom beyond its usual error, in our test against measurement.", "The ground state's band edges weren't searched for again with spin–orbit coupling, so its gap with that may be too wide. The ground state's two gaps alone don't show whether spin–orbit coupling has inverted the bands.", "The magnetic orders were compared without spin–orbit coupling, which is strong on Ir, and can change which is lowest.", "r²SCAN can choose the wrong magnetic order, or give one to a crystal that really has none."], "caution": "Some of these results are doubtful; see the notes after them.", "values": {"band_gap_eV": 1.15, "gap_type": "indirect, but nearly direct", "least_direct_gap_eV": 1.18, "band_gap_with_spin_orbit_eV": null}, "structure": {"cell": {"a": 10.293, "c": 12.206}, "sites": [["Ba", "3a", 0, 0, 0], ["Ba", "9d", 0.3649, 0, 0], ["Ba", "9e", 0.6333, 0, 0.5], ["Eu", "3b", 0, 0, 0.5], ["Ir", "6c", 0, 0, 0.2598], ["O", "18f", 0.0207, 0.1737, 0.1602], ["O", "18f", 0.0201, 0.8473, 0.6384]], "relaxed_in": "r²SCAN", "starting_structure": "a guess, made by putting other elements into another crystal's structure, and relaxing or resizing it with learned potentials"}, "ground_state": {"method": "r²SCAN", "program": "dft", "energy_above_hull_meV_per_atom": 8, "band_gap_eV": 0.16, "band_gap_with_spin_orbit_eV": 0.08, "magnetic_order": "antiferromagnetic"}, "notes_on_the_results": {"notes": ["HSE06 can hold up moments and open a false gap in a compound of a 4d or 5d metal that is really a metal, as many ruthenates and molybdates are.", "The remaining notes are on the crystal's structure and ground state.", "Its Eu has a moment of about 6 μB, which marks it as trivalent, or nearly so. The real trivalent ion has no moment in its ground state, since its orbital moment, which is left out here, cancels its spin. r²SCAN also puts its one empty majority-spin 4f level at or just above the Fermi level, which closes any real gap or makes it far too narrow.", "In its magnetic order, a distortion shifts atoms by up to 0.06 Å, which is averaged out in the structure that is given."]}, "run_times": {"this_property": ["HSE06 single point with band energies (88 atoms, 4 k-points, bands at 3 k-points, spin-polarised): 14 min on 32 vCPUs (Intel Xeon)."]}}